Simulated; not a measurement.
{"formula": "Ba3SrMg3", "space_group": "Cmmm", "property": "magnetic ground state among collinear orders", "method": {"name": "r²SCAN", "program": "dft", "known_error": "On metals with no moment on V to Ni or in an f shell in our tests, it told rightly whether a magnet has a net moment or is an antiferromagnet in 4 of 7, gave moments to 7 of 18 that have no magnetic order, and made weak magnets' moments several times too large. Its competing phases and elements may have used any of our builds. Put on one zero, their energies agreed within 0.13 meV per atom in nine of ten, but about one magnetic run in fifty ended in another state."}, "notes": ["The moments are spins alone, and a site's is that within a sphere whose radius is about 0.4 of its atom's shortest bond.", "A label such as Mg2 counts that element's sites, in the structure's order."], "caution": "Some of these results are doubtful; see the notes after them.", "structure": {"cell": {"a": 11.783, "b": 12.671, "c": 8.615}, "sites": [["Ba", "4g", 0.2632, 0, 0], ["Ba", "4h", 0.2679, 0, 0.5], ["Ba", "4i", 0, 0.2302, 0], ["Sr", "4j", 0, 0.2288, 0.5], ["Mg", "4k", 0, 0, 0.2577], ["Mg", "8m", 0.25, 0.25, 0.2599]], "relaxed_in": "r²SCAN", "starting_structure": "a calculated one from the Alexandria database"}, "values": {"magnetic_order": "antiferromagnetic", "kind_of_order_is_decided_in_this_method": true, "net_moment_μB_per_formula_unit": 0.0}, "ground_state": {"method": "r²SCAN", "program": "dft", "energy_above_hull_meV_per_atom": 66}, "notes_on_the_results": {"notes": ["By their coarse meshes of k-points, the list's energies can be several meV off.", "Spins are opposed in all of the Mg2–Mg2 pairs at 4.14 Å and in all at 4.48 Å. The spins form alternating (111) layers, 3.0 Å apart. Only some starts reach its moments, and DFT often gives such a metal moments that the real one lacks, so this one's may not be real.", "This is the lowest state found from seven collinear starts. The list's distances and energies, per magnetic atom, are from rougher runs with fewer k-points, on the structure relaxed from parallel spins. With the two compared states relaxed and with the full k-points, this state lies 8.8 meV per magnetic atom below the state without moments. The atoms that count as magnetic here are 2/3 of the Mg."]}}